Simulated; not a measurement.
{"material": "amorphous In₄₈Sn₂₅Ga₁₈Al₉ oxide", "nominal_atomic_percent": {"Al": 3.43, "Ga": 6.86, "In": 18.29, "O": 61.9, "Sn": 9.52}, "how_its_cells_were_made": "The learned potential PET-MAD-S 1.6 cooled 6 melts of about 100 atoms (starting temperature 3700 to 4100 K) at 81 to 89 K/ps, with its pressure corrected to DFT's, to 45% of their starting temperature, and then to 300 K in a few ps. VASP, in r²SCAN+rVV10 without spin, then relaxed each glass's atoms and volume at 0 K. Springs kept the hot anions from pairing. So fast a quench leaves more disorder than a real glass has, and the composition may really crystallise or unmix.", "cells": 6, "density": {"method": "The volume that VASP's r²SCAN+rVV10 gave after the learned potential's quench.", "known_error": "It was 4% from the measured density (root mean square) in 45 oxide glasses and dense films.", "g_per_cm3": 6.26}, "thermal_conductivity": {"method": "Calculated by the harmonic theory of Allen and Feldman, in r²SCAN+rVV10 without spin, by our plane-wave PAW DFT code. That relaxed each cell's atoms again at its volume, to 0.003 eV/Å, and found its force constants by perturbation theory, at 500 eV and Γ. They were interpolated to 4×4×4 wavevectors, with the long-ranged forces of the Born charges. A mode's diffusivity sums its couplings to the others by the heat flux, and we gave that sum's delta function a Gaussian's standard deviation of 1.1 meV, which is four spacings of the lower half of the modes. The modes have Bose–Einstein statistics, and the structure is frozen at every temperature. Anharmonicity, the long free paths of sound waves, any electrons' heat and a film's interfaces are left out.", "known_error": "It usually reads low, and it failed its check on films. For about 55 bulk oxide glasses at room temperature, it gave a median 0.8 of the measured value, and 0.65 to 1.1 for eight in ten. About a quarter of those were measured as diffusivities, which we multiplied by our own heat capacities. For 19 oxide and nitride films the median was 0.8 too, but that range was 0.5 to 1.6, and it predicted the changes between one laboratory's films no better than assuming none. In–Zn and In–Ga–Zn oxides read 0.45 to 0.75, and no oxide of Hf or Zr could be checked. Other temperatures are nearly unchecked, and the cold values can be much lower still, as Si₃N₄'s was at 100 K.", "numerical_tests": "In tests on three to fourteen oxide cells each, other k-points, a higher cutoff or HSE06 moved the value at 300 K by under 2%. Twice the atoms moved Al₂O₃'s by 2%, and SiO₂'s by −1 ± 8%. VASP's force constants, with our own sum, agreed within 3% in two cells.", "cautions": ["Some of these results are doubtful; see the notes after them."], "at_300_k_w_per_m_k": 0.783, "its_standard_error_over_the_cells": 0.02, "by_cell_at_300_k_w_per_m_k": {"1": 0.786, "2": 0.765, "3": 0.73, "4": 0.811, "5": 0.845, "6": 0.761}, "thermal_diffusivity_at_300_k_mm2_per_s": 0.316, "by_temperature_w_per_m_k": {"100 K": 0.43, "150 K": 0.569, "200 K": 0.667, "250 K": 0.735, "300 K": 0.783, "400 K": 0.842, "500 K": 0.874, "600 K": 0.893}, "notes_on_the_results": {"cautions": ["In cells 1 and 6, some interpolated modes away from Γ are imaginary, and are left out."]}}, "minimum_thermal_conductivity": {"method": "Cahill and Pohl's formula, for comparison, with the speeds of sound from Voigt's averages of VASP's r²SCAN+rVV10 elastic constants. For those a learned potential proposed how the ions follow a strain.", "known_error": "For about 75 oxides and nitrides, the value at 300 K was a median 1.0 times the measured one, and 0.7 to 1.6 for eight in ten. Such cells' Young's moduli average about a fifth under the measured ones, so the speeds are probably a tenth low.", "longitudinal_and_transverse_speeds_km_per_s": [5.01, 2.56], "at_300_k_w_per_m_k": 0.93, "at_high_temperature_w_per_m_k": 1.0}, "thermodynamics": {"method": "Our harmonic sums over the same r²SCAN+rVV10 modes of our DFT code, at constant volume.", "known_error": "They weren't checked against measurements. They leave out anharmonicity, expansion, the glass transition and the configurational entropy.", "heat_capacity_j_per_g_k": {"100 K": 0.169, "150 K": 0.25, "200 K": 0.313, "250 K": 0.361, "300 K": 0.396, "400 K": 0.44, "500 K": 0.466, "600 K": 0.481}, "vibrational_entropy_at_300_k_j_per_k_and_mole_of_atoms": 20.4, "zero_point_energy_mev_per_atom": 67.1}, "vibrations": {"method": "Our sums over the same harmonic r²SCAN+rVV10 modes and Allen–Feldman diffusivities of our DFT code, with the cells pooled. A participation ratio is 1 where all atoms share a mode's energy equally.", "known_error": "They weren't checked against measurements. In four cells of various glasses, VASP's wavenumbers agreed within about 5 cm⁻¹ (root mean square). So small a cell describes the lowest band poorly, and overstates a localised mode's participation ratio.", "columns": ["per cent of the modes", "their mean diffusivity in mm²/s", "per cent of the conductivity at 300 K", "their mean participation ratio at Γ", "per cent of the infrared intensity at Γ, by the Born charges of every cell"], "by_wavenumber_per_cm": {"0 to 50": [1.7, 0.92, 6.5, 0.17, 0.3], "50 to 100": [8.0, 0.49, 16.2, 0.26, 1.2], "100 to 150": [10.4, 0.424, 17.8, 0.31, 2.0], "150 to 200": [9.6, 0.376, 14.1, 0.37, 4.3], "200 to 250": [8.8, 0.307, 10.3, 0.39, 6.8], "250 to 300": [7.5, 0.24, 6.5, 0.37, 7.0], "300 to 350": [6.4, 0.204, 4.5, 0.34, 7.6], "350 to 400": [6.0, 0.2, 3.8, 0.27, 8.6], "400 to 450": [6.3, 0.227, 4.3, 0.27, 12.6], "450 to 500": [6.2, 0.257, 4.4, 0.28, 12.4], "500 to 550": [6.2, 0.244, 3.8, 0.26, 9.8], "550 to 600": [5.8, 0.231, 3.1, 0.24, 8.2], "600 to 650": [5.3, 0.198, 2.2, 0.21, 6.8], "650 to 700": [4.6, 0.177, 1.5, 0.17, 4.9], "700 to 750": [3.7, 0.109, 0.7, 0.11, 3.2], "750 to 800": [2.0, 0.086, 0.3, 0.06, 2.4], "800 to 850": [0.9, 0.021, 0.0, 0.03, 0.7], "850 to 900": [0.5, 0.029, 0.0, 0.03, 1.2]}}, "dielectric_response": {"method": "Perturbation theory in r²SCAN+rVV10 by our DFT code, on a shifted 2×2×2 mesh, with the ions' part from the harmonic modes at Γ. One soft mode can dominate that part in a cell, so these are medians over every cell.", "known_error": "These weren't themselves checked against measurements. In 356 oxide cells both constants were a median 2% above those of a method in VASP, whose static constant erred by about 25% against measured oxides. That one was 1.6 to 1.8 times too high for five of nine films with much La or Zr, and only 0.4 to 0.6 of the four highest measured constants, those of Nb₂O₅, SrTa₂O₆, LaLuO₃ and a bismuth borate.", "electronic_dielectric_constant": 4.12, "static_dielectric_constant": 15.4, "mean_born_charges_e": {"Al": 2.88, "Ga": 2.96, "In": 3.28, "O": -2.07, "Sn": 4.02}}, "run_times": ["r²SCAN+rVV10 relaxation, perturbation theory with a field and Allen–Feldman sums in our DFT code, 6 runs (97 to 102 atoms): 589 to 739 s each on 16 vCPUs (AMD EPYC, Intel Xeon)."]}